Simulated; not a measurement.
{"formula": "Li4TaNb3O12", "space_group": "R3", "property": "point defect", "of": {"defect": "O vacancy", "site": ["O", "9b", 0.0099, 0.3783, 0.4732]}, "method": {"name": "DD-RSH-CAM supercell at one k-point, with the atoms relaxed from where r²SCAN left them after a search in PBEsol, and corrected for its size, with r²SCAN's changes of energy in a larger supercell of 220 atoms", "program": "VASP 6.6.1, with our DFT code for the band gap and the permittivities, and pydefect 0.10.1 for the correction", "known_error": "Seven anion vacancies' levels were 0.2 eV from measured ones on average; those tests had no larger supercell and no relaxation in the hybrid."}, "notes": ["VASP then relaxed the perfect cell and three of the defect's structures in DD-RSH-CAM, on the same lattice. The perfect cell's atoms moved by up to 0.04 Å, which gained 0.42 eV, and the defect's structures were given the same moves beforehand. The valence-band top is the perfect cell's highest level, moved by r²SCAN's step from its k-point to the true top. The gap of 6.24 eV is DD-RSH-CAM's by our DFT code on r²SCAN's structure, plus the 0.14 eV by which relaxing widened it at the cell's k-point. These values leave out spin–orbit coupling, which narrows the ground state's gap by 0.05 eV. DD-RSH-CAM's share of exact exchange falls from 100% at short range to 21% at long range, which is the inverse of the crystal's electronic permittivity, and is half way between at 0.3 Å. Where a band edge is made of d levels whose shell isn't full, DD-RSH-CAM's gap can be far too wide: by 1 to 3 eV in the monoxides from MnO to NiO (Liu et al., 2020, J. Phys.: Condens. Matter 32, 015502). In our tests it is 0.7 eV too wide in TiO₂, whose shell is empty, and in LiCoO₂, whose cobalt has no moment, it is 6.5 eV where HSE06 gives 4.2.", "An element's sites are numbered in the order in which the structure lists them.", "The remaining notes are on the crystal's structure and ground state.", "In a wide-gap oxide of Ti, V, Nb, Ta, Mo or W, the gap in r²SCAN is typically 0 to 15% below the measured edge of absorption, by our tests."], "caution": "Some of these results are doubtful; see the notes after them.", "values": {"host_band_gap_eV": 6.24, "stable_charges": [2, 1, 0], "further_charges_may_be_stable": true, "transition_levels": [{"charges": "+2/+1", "above_valence_band_eV": 4.77, "below_conduction_band_eV": 1.47}, {"charges": "+1/0", "above_valence_band_eV": 5.29, "below_conduction_band_eV": 0.95}], "capture_of_a_carrier": {"charge_before": 1, "captures": "hole", "zero_phonon_line_eV": 4.77, "relaxation_energy_eV": 1.24, "mean_phonon_energy_meV": 77, "huang_rhys_factor": 16.2, "classical_barrier_to_nonradiative_capture_eV": 2.52, "emission_peak_if_radiative_eV": 3.53, "emission_width_at_300_K_eV": 0.76}}, "structure": {"cell": {"a": 5.137, "c": 27.725}, "sites": [["Li", "3a", 0, 0, 0], ["Li", "3a", 0, 0, 0.248], ["Li", "3a", 0, 0, 0.4984], ["Li", "3a", 0, 0, 0.7486], ["Ta", "3a", 0, 0, 0.3573], ["Nb", "3a", 0, 0, 0.1076], ["Nb", "3a", 0, 0, 0.6077], ["Nb", "3a", 0, 0, 0.8577], ["O", "9b", 0.0099, 0.3783, 0.4732], ["O", "9b", 0.0105, 0.6318, 0.723], ["O", "9b", 0.0101, 0.6316, 0.2232], ["O", "9b", 0.0108, 0.3799, 0.9732]], "relaxed_in": "r²SCAN", "starting_structure": "an ordered model of a disordered alloy, made by putting other elements into a structure from the Materials Project or the Crystallography Open Database and relaxing it with the learned potential PET-OMat"}, "ground_state": {"method": "r²SCAN", "program": "our DFT code", "energy_above_hull_meV_per_atom": 1, "magnetic_order": "none"}, "notes_on_the_results": {"notes": ["Charges from +2 to 0 were calculated, in a supercell of 80 atoms whose images lie 10.3 Å apart. There, at one mean-value k-point, away from Γ, VASP relaxed 17 defect structures with PBEsol, and then, with r²SCAN, the best at each charge that the defect held. A relaxation stops, often at its first step in the second functional, once it is predicted to gain under 4 meV more in the first or 8 meV in the second, and that gain is counted. One that runs out of steps may have up to 50 meV left. The size correction (after Kumagai and Oba) uses a static permittivity of 26 to 41 by axis. Each of three sites of O had its own search through the charges. The numbers here are for the site O1, on which the defect costs least in r²SCAN, to within 0.1 eV, in mid-gap. Of the four sites that O has, only three were calculated.", "With r²SCAN, VASP also relaxed the states that are stable or nearly so in a larger supercell, of 220 atoms whose images lie 13.6 Å apart, and corrected them likewise. That changed their energies by −0.06 eV at +2, −0.04 eV at +1 and −0.03 eV at 0. DD-RSH-CAM wasn't run in that cell, and its energies at those charges are given the same changes.", "As the Fermi level rises through the gap, the defect's charge goes from +2 to +1, then 0. (+2/+1) lies 4.77 eV above the valence-band top and 1.47 eV below the conduction-band bottom. (+1/0) lies 5.29 eV above the valence-band top and 0.95 eV below the conduction-band bottom. No negative state was found to be stable in the gap.", "Counting from the valence-band top, the study from r²SCAN's energies, in HSE06's gap of 5.0 eV, has (+2/+1) at 4.08 eV; (+1/0) at 4.32 eV. That puts (+2/+1) 0.96 eV and (+1/0) 0.71 eV below HSE06's conduction-band bottom.", "At a charge of +2, its 2 nearest Nb (at first 1.87 to 2.11 Å away) move by 0.2 to 0.5 Å outwards, and its 2 nearest Li (at first 2.07 to 2.27 Å away) move about 0.25 Å outwards. At a charge of +1, with one unpaired electron and 79% of the atoms' spin on one Nb, its 2 nearest Nb (at first 1.87 to 2.11 Å away) move about 0.25 Å outwards, and its 2 nearest Li (at first 2.07 to 2.27 Å away) move about 0.2 Å outwards. At a charge of 0, its 2 nearest Nb (at first 1.87 to 2.11 Å away) move about 0.05 Å outwards, and its 2 nearest Li (at first 2.07 to 2.27 Å away) move about 0.1 Å outwards.", "The defect's own relaxation in DD-RSH-CAM gained 0.03 eV at +2, 0.11 eV at +1 and 0.03 eV at 0.", "At a charge of +1 the defect can capture a hole from the valence-band top, which frees 4.77 eV. The atoms then move, by 2.7 amu^½ Å in mass-weighted distance, and give 1.24 eV to phonons, so the emission peaks at 3.53 eV. Of that relaxation, 0.38 eV is the correction for the cell's size, mostly for the ions' polarisation beyond it. The motion and its forces are only those within the cell. By the forces that set off that motion, the phonons' mean energy is 77 meV, and so the Huang–Rhys factor is 16. That makes the band 0.73 eV wide at half its height in the cold, and 0.76 eV at 300 K. The two states' parabolas cross 2.5 eV up, which is the classical barrier to capture without light. Any error in DD-RSH-CAM's gap passes into these energies. Stiff modes rule the phonons' mean energy, so the Huang–Rhys factor is a lower bound. This hybrid's light wasn't checked against measurement.", "No run was made at a negative charge, since the search stops where PBEsol shows no level of the defect's own for more electrons, so such a state isn't ruled out.", "The levels on the other sites are only for information, and are from r²SCAN's energies in the first supercell, counted from HSE06's valence-band top. On O2 it costs 0.18 eV more in mid-gap, and has (+2/+1) at 4.24 eV; (+1/0) not settled. On O4 it costs 0.17 eV more in mid-gap, and has (+2/+1) at 4.08 eV; (+1/0) not settled. So a lower state on another site may have been missed."]}, "run_times": {"this_property": ["Our DFT code, r²SCAN DFPT permittivity and Born charges with their ground state (20 atoms, 49 k-points, further k-points of its own for the field's response): 18 s on 16 vCPUs (AMD EPYC).", "Our DFT code, RPA@r²SCAN dielectric matrix at one q-point with its ground state (20 atoms, 4 k-points, 881 empty bands, 150 eV screening cutoff): 16 s on 16 vCPUs (AMD EPYC).", "Our DFT code, DD-RSH-CAM single point (20 atoms, 32 k-points): 39 s on 16 vCPUs (AMD EPYC).", "Our DFT code, DD-RSH-CAM's screened stand-in single point with band energies (20 atoms, 32 k-points, bands at 6 k-points): 2.0 min on 16 vCPUs (AMD EPYC).", "Our DFT code, r²SCAN single point (20 atoms, 49 k-points): 5 s on 4 vCPUs (AMD EPYC 9R45).", "Our DFT code, HSE06 single point with band energies (20 atoms, 32 k-points, bands at 6 k-points): 65 s on 16 vCPUs (AMD EPYC).", "Our DFT code, r²SCAN single point with band energies (20 atoms, 108 k-points, bands at 4 k-points): 17 s on 4 vCPUs (AMD EPYC).", "Our DFT code, r²SCAN DFPT Γ-point phonons, permittivity and Born charges with their ground state (20 atoms, 49 k-points, further k-points of its own for the field's response): 37 s on 16 vCPUs (AMD EPYC).", "pydefect, finite-size charge corrections, 29 runs: 2 to 3 s each on 4 vCPUs, summing to 60 s.", "Its runs, timed or not, include those on the perfect crystal, and the semilocal search for the defect's structures."]}}